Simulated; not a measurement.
{"formula": "Pr2ZrS5", "space_group": "Pnma", "property": "electric field gradients and quadrupole couplings", "method": {"name": "r²SCAN", "program": "our DFT code", "known_error": "In our tests on 74 crystals, 83 quadrupole couplings of various elements lay typically 10% from the measured ones, and within 25% four times in five, though small ones can be far off."}, "notes": ["The gradients are for atoms at rest. Vzz is the tensor's principal value of largest size. A coupling is the size of eQVzz/h, for the isotope's tabulated quadrupole moment Q (Stone, IAEA, INDC(NDS)-0833, 2021). A site's number counts its element's sites in the structure's order.", "Any hyperfine field from the 4f moments of Pr is left out.", "The remaining notes are on the crystal's structure and ground state.", "Pr is calculated as trivalent, with its 4f electrons held in the core, so their moment and levels are left out. Its PAW file is pslibrary's, regenerated with an added f projector that was set by agreement with VASP.", "The gap in r²SCAN is typically 20 to 30% too narrow, by our tests."], "caution": "Some of these results are doubtful; see the notes after them.", "values": {"sites": {"Pr": {"Vzz_1e21_V_per_m2": null}, "Zr": {"Vzz_1e21_V_per_m2": -5.13, "asymmetry": 0.9, "isotope": "91Zr", "quadrupole_coupling_size_MHz": 21.8, "highest_NQR_line_MHz": 5.87}, "S1": {"Vzz_1e21_V_per_m2": 2.04, "asymmetry": 0.83, "Vzz_axis": "along b", "isotope": "33S", "quadrupole_coupling_size_MHz": 3.42, "highest_NQR_line_MHz": 1.89}, "S2": {"Vzz_1e21_V_per_m2": -1.09, "asymmetry": 0.9, "Vzz_axis": "along a", "isotope": "33S", "quadrupole_coupling_size_MHz": 1.84, "highest_NQR_line_MHz": 1.03}, "S3": {"Vzz_1e21_V_per_m2": -0.88, "asymmetry": 0.49, "Vzz_axis": "along b", "isotope": "33S", "quadrupole_coupling_size_MHz": 1.48, "highest_NQR_line_MHz": 0.768}, "S4": {"Vzz_1e21_V_per_m2": 2.42, "asymmetry": 0.56, "Vzz_axis": "at 84° to its shortest bond (to Zr)", "isotope": "33S", "quadrupole_coupling_size_MHz": 4.07, "highest_NQR_line_MHz": 2.14}}}, "structure": {"cell": {"a": 11.704, "b": 8.072, "c": 7.43}, "sites": [["Pr", "8d", 0.1754, 0.0007, 0.0382], ["Zr", "4c", 0.4919, 0.25, 0.0742], ["S", "4c", 0.2058, 0.25, 0.3248], ["S", "4c", 0.3153, 0.25, 0.8457], ["S", "4c", 0.4955, 0.25, 0.4424], ["S", "8d", 0.0836, 0.0348, 0.6661]], "relaxed_in": "r²SCAN", "starting_structure": "a calculated one from the Materials Project"}, "ground_state": {"method": "r²SCAN", "program": "our DFT code", "energy_above_hull_meV_per_atom": 0, "magnetic_order_without_4f_moments": "none"}, "notes_on_the_results": {"notes": ["In 10²¹ V/m², Vzz comes out as +7.01 (asymmetry 0.19) at Pr. That isn't given as a value, since the 4f electrons are frozen as a round shell, which leaves out their own gradient.", "By Löwdin's projections, S1's p orbital along the axis of Vzz holds 1.57 electrons, and the two across it 1.59 each on average; S2's p orbital along the axis of Vzz holds 1.60 electrons, and the two across it 1.59 each on average; S4's p orbital along the axis of Vzz holds 1.56 electrons, and the two across it 1.59 each on average. These counts move charge from anions to cations, so they compare only between sites with like neighbours, and to about 0.03 electron. In our tests an imbalance of under 0.2 electron followed the gradient poorly.", "Where the asymmetry is near 1, Vzz's sign and axis say little."]}, "run_times": {"this_property": ["Our DFT code, r²SCAN single point with electric field gradients (32 atoms, 72 k-points): 15 s on 16 vCPUs (AMD EPYC).", "Our DFT code, r²SCAN single point (32 atoms, 72 k-points): 28 s on 16 vCPUs (AMD EPYC).", "Together these used 11 vCPU-minutes."]}}